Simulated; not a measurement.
{"formula": "Na2CaMgSb2", "space_group": "Pmc2_1", "property": "orbital make-up of the electronic states", "method": {"name": "r²SCAN+rVV10, with Löwdin's projections of the states", "program": "our DFT code", "known_error": "In our tests on 61 crystals, our DFT code and VASP agreed within 0.05 eV on a centre and 1 point on a share nine times in ten, but another choice of orbitals often changes a share by 10 to 60% of itself, and typically moves a centre by 0.1 eV, or by 0.3 for an early metal's d and 0.7 for a metal's p."}, "notes": ["Our DFT code projects the states on free atoms' orbitals, made orthogonal by Löwdin's method, and our own script averages over energy, so counts and shares are approximate.", "A shell's centre is the mean energy of the middle 80% of its filled states, over all its element's atoms, and its marks are the means around their 10% and 90% points. Its count includes its share of the bonds, so a formally empty shell has one too.", "Energies are from the valence-band top, and states are counted down to −17 eV. A shell may have gaps between its marks, so its centre is a mean and needn't be a level. Weight in a distant band can pull a mark far out, and the centre too.", "The shares of the highest filled and the lowest empty state are means over any states that are degenerate with them. Those within 0.3 eV can differ, since a flatter band nearby can outweigh that state.", "The empty d shell of Ca is projected on for the shares, and not for the counts.", "The d shell of Ca is wide enough to take in part of the neighbours' states, so its weight in the filled states can be too high.", "These states are calculated without spin–orbit coupling, which would split Sb 5p.", "The remaining notes are on the crystal's structure and ground state.", "The gap in r²SCAN+rVV10 is typically 20 to 30% too narrow, by our tests.", "With spin–orbit coupling a gap in r²SCAN+rVV10 is usually too narrow, so it needn't be nearer the real one than the gap without."], "caution": "Some of these results are doubtful; see the notes after them.", "values": {"filled_shells": {"Sb 5s": {"electrons_per_atom": 1.8, "centre_eV": -8.6, "lower_mark_eV": -9.0, "upper_mark_eV": -7.0}, "Sb 5p": {"electrons_per_atom": 4.9, "centre_eV": -1.63, "lower_mark_eV": -3.2, "upper_mark_eV": -0.6}}, "shares_within_0.3_eV_of_the_valence_band_top_percent": {"Sb 5p": 90, "Ca 3d": 7, "the rest": 3}, "shares_within_0.3_eV_of_the_conduction_band_bottom_percent": {"Ca 3d": 29, "Sb 5p": 8, "Sb 5s": 2, "the rest": 61}, "shares_of_the_highest_filled_state_percent": {"Sb 5p": 92, "Ca 3d": 6, "the rest": 2}, "shares_of_the_lowest_empty_state_percent": {"Ca 3d": 21, "Sb 5p": 11, "Sb 5s": 1, "the rest": 67}}, "structure": {"cell": {"a": 4.706, "b": 9.037, "c": 7.773}, "sites": [["Na", "2a", 0, 0.1656, 0], ["Na", "2b", 0.5, 0.0827, 0.3184], ["Ca", "2a", 0, 0.4437, 0.3605], ["Mg", "2b", 0.5, 0.3129, 0.7021], ["Sb", "2a", 0, 0.1629, 0.601], ["Sb", "2b", 0.5, 0.3819, 0.0749]], "relaxed_in": "r²SCAN+rVV10", "starting_structure": "a calculated one, made by putting other elements into a structure from the Materials Project or the Crystallography Open Database and relaxing it with the learned potential PET-OMat"}, "ground_state": {"method": "r²SCAN+rVV10", "program": "our DFT code", "energy_above_hull_meV_per_atom": 0, "magnetic_order": "none"}, "notes_on_the_results": {"notes": ["The rest of the states lies in shells that aren't named, such as most elements' outer s, or in no orbital, as between the atoms. At the conduction-band bottom it is so large that the named shells are a poor description. Most metals' empty p shells aren't projected on, so their neighbours' counts and shares take in part of that weight."]}, "run_times": {"this_property": ["Our DFT code, r²SCAN+rVV10 single point with density of states, 2 runs (12 atoms, 72 k-points, 504-point k-mesh for the density of states): 1.7 min each on 16 vCPUs (Intel Xeon).", "Of these, the runs added for the analysis of the shells (methods run: r²SCAN+rVV10) used 27 vCPU-minutes.", "Of these, the runs added for the analysis of the band edges (methods run: r²SCAN+rVV10) used 27 vCPU-minutes.", "A calculation may also rest on runs that weren't added for it."]}}